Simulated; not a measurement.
{"formula": "SbSI", "space_group": "Pnma", "property": "the gap, split-off energies, and Rashba and valley splittings of an insulator", "method": {"name": "a study of the band edges with spin–orbit coupling, starting from the crystal as relaxed in r²SCAN+rVV10", "program": "dft", "settings": {"functional": "r2SCAN"}, "run_in": "r²SCAN with spin–orbit coupling", "as_run": ["The DFT code calculated the crystal again in r²SCAN with spin–orbit coupling, self-consistently and with no atom moved."], "in_general": "The DFT code finds the band edges self-consistently with spin–orbit coupling, on the ground state's structure. A Rashba or other linear coefficient is half the slope at which the spins' branches part, from where time reversal joins them. In r²SCAN, split-off energies lie typically 5% under the measurements in Carrier and Wei (arXiv:cond-mat/0403409). One giant Rashba splitting matches Sakano's photoemission (arXiv:1205.3005). The gaps are too narrow. The DFT code gives the levels and spins. Our own scripts take their differences and slopes, and take the crystal field out of a split-off energy by Hopfield's model."}, "notes": ["The DFT code calculated the crystal again in r²SCAN with spin–orbit coupling, self-consistently and with no atom moved.", "The crystal has an inversion, which with time reversal keeps every level twofold, so no band's spins are split."], "values": {"band_gap_with_spin–orbit_coupling_in_r²SCAN_in_eV": 1.68, "split-off_energy_of_the_valence_edge_in_r²SCAN_in_eV": null, "spin_splitting_at_the_valence_edge_in_r²SCAN_in_meV": 0, "linear_coefficient_of_the_valence_edge's_spin_splitting_in_r²SCAN_in_eV_Å": 0, "share_of_Rashba's_pattern_in_the_valence_edge's_spins_in_r²SCAN_in_%": 0, "share_of_the_valence_edge's_spins_on_one_axis_in_r²SCAN_in_%": null, "overall_share_of_the_valence_edge's_spins_on_one_axis_in_r²SCAN_in_%": null, "split-off_energy_of_the_conduction_edge_in_r²SCAN_in_eV": null, "spin_splitting_at_the_conduction_edge_in_r²SCAN_in_meV": 0, "linear_coefficient_of_the_conduction_edge's_spin_splitting_in_r²SCAN_in_eV_Å": 0, "share_of_Rashba's_pattern_in_the_conduction_edge's_spins_in_r²SCAN_in_%": 0, "share_of_the_conduction_edge's_spins_on_one_axis_in_r²SCAN_in_%": null, "overall_share_of_the_conduction_edge's_spins_on_one_axis_in_r²SCAN_in_%": null, "valley_splitting_of_the_valence_edge_in_r²SCAN_in_meV": 0}, "structure": {"cell": {"a": 8.633, "b": 4.087, "c": 10.227}, "sites": [["Sb", "4c", 0.1176, 0.25, 0.1238], ["S", "4c", 0.346, 0.25, 0.4548], ["I", "4c", 0.0088, 0.25, 0.6731]], "relaxed_in": "r²SCAN+rVV10", "starting_structure": "a measured one from the Crystallography Open Database"}, "notes_on_the_results": {"notes": ["Band gap with the coupling: 1.68 eV, indirect, from a point near k = (0.5, 0.14, 0) to a point near k = (0.3, 0, 0.43), against 1.91 eV without it. Here k is in the reciprocal axes of the conventional cell.", "Without the coupling, neither edge is a threefold level that lies clear of the other bands, so no split-off energy is given."]}, "run_times": {"this_calculation": ["r²SCAN single point, 2 runs (12 atoms): 10 s (36 k-points) and 28 s (120 k-points) on 4 vCPUs (Intel Xeon).", "r²SCAN single point with band energies, 2 runs (12 atoms, 36 k-points): 15 s (bands at 68 k-points) and 16 s (bands at 65 k-points) on 16 vCPUs (AMD EPYC).", "r²SCAN single point with band energies, 4 runs (12 atoms, 36 k-points): from 17 s (bands at 7 k-points) to 33 s (bands at 37 k-points) on 4 vCPUs, summing to 1.7 min.", "r²SCAN+SOC single point with band energies (12 atoms, 36 k-points, with a search for the band edges over many further k-points): 6.6 min on 16 vCPUs (AMD EPYC).", "Together these used 2.1 vCPU-hours."]}}